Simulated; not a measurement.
{"formula": "Li3Ag3ZnF8", "space_group": "R-3m", "property": "refractive index and optical absorption", "method": {"name": "r²SCAN by independent particles, moved to HSE06's gap, without excitons, local fields, phonons or spin–orbit coupling", "program": "dft", "known_error": "In our tests on 54 crystals with direct gaps over 1.2 eV, it missed the refractive index measured below the gap by 3% on average, while Abbe numbers were about a quarter too high, and absorption near the edge was often only half the measured."}, "notes": ["The onsets share the error of HSE06's gap. In our tests on 80 compounds of Cu or Ag, HSE06 missed the measured gap by 0.35 eV on average, and was usually too narrow.", "The remaining notes are on the crystal's structure and ground state.", "r²SCAN puts Cu's and Ag's filled d levels too high, so such a compound's gap is typically 1 to 2 eV too narrow, and can close."], "caution": "Some of these results are doubtful; see the notes after them.", "structure": {"cell": {"a": 5.929, "c": 17.345}, "sites": [["Li", "9d", 0.5, 0, 0.5], ["Ag", "9e", 0.5, 0, 0], ["Zn", "3b", 0, 0, 0.5], ["F", "6c", 0, 0, 0.2276], ["F", "18h", 0.1642, 0.8358, 0.5638]], "relaxed_in": "r²SCAN", "starting_structure": "a calculated one from the Alexandria database"}, "values": {"refractive_index_at_long_wavelengths": 1.63, "electronic_permittivity": 2.66, "refractive_index_at_589_nm": 1.65, "refractive_index_at_589_nm_by_polarisation": {"across c": 1.65, "along c": 1.64}, "birefringence_at_long_wavelengths": 0.011, "birefringence_at_589_nm": 0.01, "abbe_number": 43, "onset_of_direct_absorption_at_1_per_μm_eV": 4.56, "onset_above_band_gap_eV": 0.69, "onset_of_direct_absorption_at_10_per_μm_eV": 5.95, "direct_absorption_at_589_nm_per_μm": 0, "efficiency_of_an_ideal_solar_cell_0.5_μm_thick_by_direct_absorption_percent": 0.0}, "ground_state": {"method": "r²SCAN", "program": "dft", "energy_above_hull_meV_per_atom": 33, "magnetic_order": "none"}, "notes_on_the_results": {"notes": ["Every transition is moved up by 1.42 eV, which makes the least direct gap 3.87 eV, as in HSE06. That is also its band gap.", "The transition across r²SCAN's least direct gap, at Γ, is forbidden or nearly so: its Kane energy 2|p|²/m is under 0.01 eV. The first transition at that point whose mean Kane energy is 1 eV or more lies 2.09 eV higher.", "Direct absorption that is under 1 per μm, but can still matter in a thick piece, begins at the least direct gap of 3.87 eV.", "Some polarisation reaches 1 per μm at 4.39 eV, and at 4.86 eV all of them do, a spread of 0.47 eV. By axis, it is first reached at 4.86 eV across c and 4.39 eV along c.", "Up to 11 eV, the mean ε₂, smoothed by 0.1 eV, has peaks of 2.1 at 7.3 eV and 1.7 at 9.0 eV.", "Spin–orbit coupling, which is left out, narrows the least direct gap by 0.12 eV, and may move the onsets by as much.", "The remaining notes are on the crystal's structure and ground state.", "The crystal's relaxation began in space group C2/m with 15 atoms in the primitive cell, and ended within 0.03 Å of the higher symmetry of space group R-3m."]}, "run_times": {"this_property": ["HSE06 single point with band energies (15 atoms, 60 k-points, bands at 4 k-points): 36 s on 16 vCPUs (Intel Xeon).", "r²SCAN single point with independent-particle optics (15 atoms, 100 k-points, 108 bands, k·p interpolation between the k-points): 87 s on 4 vCPUs (Intel Xeon).", "r²SCAN single point with independent-particle optics (15 atoms, 100 k-points, 1 k-point for the optics, 21 empty bands): 29 s on 4 vCPUs (Intel Xeon).", "Together these used 17 vCPU-minutes."]}}